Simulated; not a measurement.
{"formula": "ScAlB3", "space_group": "Cmcm", "property": "optical response and colour of a metal", "method": {"name": "r²SCAN", "program": "dft", "known_error": "In our tests on 21 metals, its reflectance near 633 nm missed the measured one by 4 percentage points in the median, but by 19 to 28 in copper, TiN and AuAl₂, and in an earlier test by 38 in VN."}, "notes": ["The spectrum is that of independent particles, without local fields or spin–orbit coupling. The free electrons' damping isn't calculated, but taken as 0.1 eV. The transitions between bands are smeared by 0.1 eV, and their lifetimes, which would smooth peaks and dips, are left out.", "A reflectance is a flat surface's at normal incidence, and the colour is that of its mirror reflection in daylight. They and ε are means over polarisations. The film is free-standing and has that mean ε, and the sunlight is AM1.5G. The sphere is far smaller than the wavelength, and a value for a range is a mean over photon energy.", "The lowest plasmon is taken as the first energy at which ε₁ rises through zero with an ε₂ under 2, or under 5 if that zero is sharp. The strongest peak of energy loss can lie far higher. Over 8 eV ε₁ often grazes zero, so the plasmon can be many eV wide, and another zero could have counted. Its energy hasn't been tested against measurement."], "structure": {"cell": {"a": 3.471, "b": 18.224, "c": 3.129}, "sites": [["Sc", "4c", 0, 0.0744, 0.25], ["Al", "4c", 0, 0.7953, 0.25], ["B", "4c", 0, 0.3765, 0.25], ["B", "4c", 0, 0.4758, 0.25], ["B", "4c", 0, 0.6749, 0.25]], "relaxed_in": "r²SCAN", "starting_structure": "a calculated one from the Alexandria database"}, "values": {"unscreened_plasma_energy_of_free_electrons_eV": 4.77, "least_unscreened_plasma_energy_over_polarisations_eV": 2.79, "polarisation_of_plasmon_and_onset": "along c", "lowest_plasmon_eV": 20.56, "interband_onset_eV": null, "reflectance_percent": {"450 nm": 40, "550 nm": 40, "633 nm": 44, "650 nm": 44}, "permittivity_at_633_nm": {"ε1": 4.5, "ε2": 15}, "interband_ε2": {"0.5 eV": 19, "0.75 eV": 11, "1 eV": 15, "1.25 eV": 16, "1.5 eV": 12, "2 eV": 14, "3 eV": 11, "5 eV": 12}, "colour_CIELAB": {"L*": 70, "a*": 4, "b*": 2, "C*": 4}, "sunlight_absorbed_by_an_opaque_piece_percent": 51, "daylight_through_a_10_nm_film_percent": 35, "width_of_hyperbolic_range_eV": 0.3, "absorption_of_a_small_sphere_in_water_um2_per_um3": {"400 to 700 nm": 14, "700 to 1350 nm": 8.5}, "mean_interband_ε2_from_800_to_2500_nm": 14}, "ground_state": {"method": "r²SCAN", "program": "dft", "energy_above_hull_meV_per_atom": 30, "magnetic_order": "none"}, "notes_on_the_results": {"notes": ["The free electrons' plasma energy is 4.77 eV (5.4 along a, 2.8 along b and 5.6 along c). The plasmon is given for light polarised along c, where the crystal conducts best. That polarisation's ε₁ first rises through zero at 1.56 eV, but with an ε₂ of 9.3 that is too damped to count as a plasmon. The lowest zero that is sharp, or has little loss, is the plasmon at 20.56 eV.", "Up to 8 eV, the mean ε₂ of the transitions between bands has a local peak of 17 at 1.2 eV. For light polarised along c, the ε₂ of the transitions between bands is already over 1 at 0.3 eV, the lowest energy that is looked at, so no onset is given. A clear window, in which it stays under 1 just above the plasmon, is looked for only where the plasmon lies under 5 eV.", "At 633 nm, by axis, ε is 3.8 + 20i along a, 6.8 + 13i along b and 3.0 + 11i along c. Depending on the polarisation, it reflects 51% along a, 41% along b and 40% along c, a contrast of 11 points.", "The absorption of a small sphere of it in water has no strong, clear peak between 0.5 and 5 eV, but rises to 35 μm² per μm³ by 5 eV. The sphere's plasmon needs ε₁ near −3.5 and a small ε₂.", "From 0.73 eV to 1.03 eV the crystal is hyperbolic: ε₁ is negative for one polarisation and positive for another, and in both larger in size than ε₂. The loss matters least at 0.84 eV, where ε is −30 + 20i along a, 19 + 12i along b and −27 + 15i along c. Its lower end is set by the positive ε₁, and just beyond it ε is 9.6 + 10i along b. Its upper end is set by the positive ε₁, and just beyond it ε is 24 + 25i along b."]}, "run_times": {"this_property": ["r²SCAN single point with independent-particle optics (10 atoms, 640 k-points, 320-point k-mesh for the optics, 69 bands, k·p interpolation between the k-points): 49 s on 4 vCPUs (AMD EPYC)."]}}